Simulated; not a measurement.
{"formula": "CuIrSiS4", "space_group": "Imma", "property": "surface energy and band edges", "of": {"face": "(1 1 0)", "termination": "half a plane of Cu, with 2 S at 1.13 Å beneath it as cut"}, "method": {"name": "r²SCAN on a slab, with HSE06 for the band edges that are marked so", "program": "dft", "known_error": "In our tests on ten faces, ionisation energies were on average 0.4 eV off in HSE06 and 0.8 in r²SCAN, and up to 1.1 and 1.7 too low (MgO), and seven faces' affinities 0.3 and 0.4 eV off on average, and up to 0.9 and 1.2; the surface energy is untested."}, "notes": ["The band edges are the crystal's own, and leave out the face's states in the gap.", "The cut leaves half of one plane on each side, and a face that ends in a whole plane can have very different values.", "The cut breaks 4.2 Cu–S (2.27 to 2.31 Å), 4.2 Ir–S (2.36 Å) and 4.2 Si–S (2.36 Å) bonds per nm², for the two new faces together.", "The slab is bare and stoichiometric. A learned potential (PET-OMat) chose its cut and starting positions, from which r²SCAN relaxed it, with its middle held. A reconstruction may have been missed.", "The values leave out spin–orbit coupling.", "The remaining notes are on the crystal's structure and ground state.", "r²SCAN puts Cu's and Ag's filled d levels too high, so such a compound's gap is typically 0.6 to 1.1 eV too narrow, and can close."], "caution": "Some of these results are doubtful; see the notes after them.", "structure": {"cell": {"a": 6.84, "b": 7.052, "c": 9.648}, "sites": [["Cu", "4e", 0, 0.25, 0.6207], ["Si", "4c", 0.25, 0.25, 0.25], ["Ir", "4a", 0, 0, 0], ["S", "8h", 0, -0.02, 0.7559], ["S", "8i", 0.2284, 0.25, 0.0139]], "relaxed_in": "r²SCAN", "starting_structure": "a guess, made by putting other elements into a known structure and scaling its cell", "slab": {"atoms": 140, "thickness_A": 24.5, "surface_cell": {"a": 9.65, "b": 9.82, "gamma": 90.0}}}, "values": {"surface_energy_J_per_m2": 0.79, "ionisation_energy_eV": 5.64, "electron_affinity_eV": 4.24, "ionisation_energy_hse06_eV": 6.11, "electron_affinity_hse06_eV": 4.05, "gap_at_face_eV": 1.14, "filled_surface_states_above_valence_top_eV": 0.26, "tensile_surface_stress_averaged_over_directions_N_per_m": 0.3, "outer_atoms_move_out_from_slab_middle_A": {"Cu": -0.76}}, "ground_state": {"method": "r²SCAN", "program": "dft", "energy_above_hull_meV_per_atom": 0, "magnetic_order": "none"}, "notes_on_the_results": {"notes": ["The band edges in HSE06 rest on its gap for the crystal, of 2.06 eV. In our tests on eight semiconductors of Ru or Ir, HSE06's gaps were 0.3 eV wider than measured on average, and r²SCAN's were the nearer in six.", "Another cut of this face, which the learned potential puts about as low or lower, wasn't calculated to the end or failed a check."]}, "run_times": {"this_property": ["The learned potential PET-OMat, first guess at the structure, which DFT may not use (14 atoms): 15 s on 4 vCPUs (AMD EPYC).", "The learned potential PET-OMat, screening and relaxations of candidate slabs, 3 runs (at most 128 atoms): from 89 s (1 face) to 8.5 min (12 faces) on 16 vCPUs, summing to 12 min.", "r²SCAN single point, 22 runs: from 13 s (56 atoms, 6 k-points, cell with vacuum) to 4.6 min (70 atoms, 64 k-points, cell with vacuum) on 16 vCPUs, summing to 20 min.", "r²SCAN single point, 6 runs: from 8 s (14 atoms, 45 k-points) to 20 s (28 atoms, 45 k-points) on 4 vCPUs (Intel Xeon), summing to 82 s.", "r²SCAN relaxation in a fixed cell, 9 runs (cell with vacuum): from 14 s (28 atoms, 9 k-points, 8 steps) to 2.4 min (140 atoms, 4 k-points, 5 steps) on 16 vCPUs, summing to 11 min.", "r²SCAN single point with band energies, 4 runs (cell with vacuum): from 57 s (42 atoms, 64 k-points, bands at 13 k-points) to 6.5 min (140 atoms, 9 k-points, bands at 12 k-points) on 16 vCPUs, summing to 12 min.", "r²SCAN single point with band energies, 2 runs (14 atoms, bands at 1 k-point): 6 s (3×3×3 k-mesh) and 8 s (4×4×4 k-mesh) on 4 vCPUs (Intel Xeon).", "HSE06 single point with band energies (14 atoms, 4×4×4 k-mesh, bands at 3 k-points): 32 s on 16 vCPUs (AMD EPYC).", "HSE06 single point, 4 runs (cell with vacuum): from 48 s (28 atoms, 9 k-points) to 6.2 min (84 atoms, 4 k-points) on 16 vCPUs, summing to 14 min.", "Together these used 19 vCPU-hours.", "These runs were for 6 cuts of its faces together."]}}